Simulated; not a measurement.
{"formula": "CrNiIr2", "space_group": "Pmmm", "property": "relaxed structure and formation energy", "method": {"name": "r²SCAN", "program": "dft", "known_error": "On magnetic metals in our tests, it missed measured formation enthalpies by 0.08 eV per atom and volumes by 2% on average. Its competing phases and elements may have used any of our builds. Put on one zero, their energies agreed within 0.13 meV per atom in nine of ten, but about one magnetic run in fifty ended in another state."}, "notes": ["A learned potential took the relaxation's first steps, and DFT finished it. No distortion of lower symmetry was looked for, except any that an order of spins or orbitals brings, so the crystal may be unstable against one.", "The values with spin–orbit coupling rest on a further run, with no atom moved and the spins started along c. All the others leave it out.", "The hull is built from a list of measured and predicted phases of these elements, in the same method. Most of those were relaxed by a learned potential and then loosely by DFT, which in a few left the potential's cell as it was.", "In our tests the cohesive energies of 22 transition metals missed by 0.4 eV per atom on average, and a compound carries its elements' errors in proportion.", "The states at the Fermi level are averaged over about 0.1 eV.", "The formation energy is relative to antiferromagnetic bcc Cr, ferromagnetic fcc Ni and fcc Ir.", "Our list of phases has no other structure of this formula, so none was compared.", "r²SCAN puts the magnetic metals Cr, Fe and Co too low in energy beside many of their compounds, so one that has been made can seem unstable, most of all where that element is among its competing phases. In our tests, the formation energies of CoSb, Co₂P, Zr₂Co, HfCo₂, FeGe, FeSi and Cr₃Si lay about 0.1 to 0.2 eV per atom above measured ones, but those of Pt's alloys with Cr or Fe (CrPt₃, FePt, FePt₃ and Fe₃Pt) lay about as far below.", "r²SCAN can give a metal moments that are too large, or that the real one lacks, and can choose the wrong order."], "caution": "Some of these results are doubtful; see the notes after them.", "values": {"formation_energy_eV_per_atom": -0.103, "energy_above_hull_meV_per_atom": 83, "cohesive_energy_eV_per_atom": 5.7, "band_gap_eV": 0.0, "states_at_fermi_level_per_eV_per_atom": 1.08, "unenhanced_sommerfeld_coefficient_mJ_per_K2_per_mol_of_atoms": 2.55, "density_g_per_cm3": 15.89, "volume_Å3_per_atom": 12.93, "magnetic_order": "ferrimagnetic", "kind_of_order_is_decided_in_this_method": false, "net_moment_μB_per_formula_unit": 0.88, "formation_energy_with_spin_orbit_eV_per_atom": -0.111, "band_gap_with_spin_orbit_eV": 0.0, "states_at_fermi_level_with_spin_orbit_per_eV_per_atom": 1.1, "dimensions_of_bonding": 3, "is_polar": false, "nearest_neighbours_Å": {"Ni–Ir": 2.61, "Cr–Ir": 2.62}, "neighbours": {"Cr": "8 Ir at 2.62 Å, 2 Ni at 2.67 Å and 2 Cr at 2.68 Å [cuboctahedron]", "Ni": "8 Ir at 2.61 Å, 2 Cr at 2.67 Å and 2 Ni at 2.68 Å [cuboctahedron]", "Ir": "4 Ni at 2.61 Å, 4 Cr at 2.62 Å and 4 Ir (1 at 2.64, 2 at 2.68 and 1 at 2.69 Å) [cuboctahedron]"}, "lowest_mixture_of_other_formulas": [{"formula": "CrIr3", "space_group": "Pm-3m", "share_of_atoms": 0.5, "formation_energy_eV_per_atom": -0.249, "structure_is_from": "the Materials Project"}, {"formula": "CrIr", "space_group": "Pmma", "share_of_atoms": 0.25, "formation_energy_eV_per_atom": -0.249, "structure_is_by_analogy": true}, {"formula": "Ni", "share_of_atoms": 0.25}], "energy_above_that_mixture_meV_per_atom": 83}, "structure": {"cell": {"a": 2.679, "b": 3.621, "c": 5.333}, "sites": [["Cr", "1a", 0, 0, 0], ["Ni", "1c", 0, 0, 0.5], ["Ir", "2t", 0.5, 0.5, 0.2524]], "relaxed_in": "r²SCAN", "before_relaxation": {"source": "a calculated one from the Alexandria database", "space_group": "Pmmm", "cell": {"a": 2.682, "b": 3.615, "c": 5.363}, "sites": [["Cr", "1a", 0, 0, 0], ["Ni", "1c", 0, 0, 0.5], ["Ir", "2t", 0.5, 0.5, 0.2501]]}}, "notes_on_the_results": {"notes": ["The magnetic order is undecided, since the lowest states are too close to rank with confidence."]}, "run_times": {"relaxation_and_ground_state": ["The learned potential PET-OMat, first guess at the structure, which DFT may not use (4 atoms): 8 s on 4 vCPUs (AMD EPYC).", "r²SCAN single point, 2 runs (spin-polarised): 45 s (8 atoms, 330 k-points, light settings) and 48 s (4 atoms, 180 k-points) on 4 vCPUs (AMD EPYC).", "r²SCAN relaxation, 6 runs (spin-polarised): from 12 s (4 atoms, 700 k-points, 6 steps) to 28 s (4 atoms, 4,032 k-points, 5 steps) on 16 vCPUs (AMD EPYC), summing to 2.3 min.", "r²SCAN single point, 16 runs (light settings): from 9 s (4 atoms, 600 k-points) to 44 s (8 atoms, 336 k-points, spin-polarised) on 4 vCPUs (AMD EPYC), summing to 5.1 min.", "r²SCAN single point, 2 runs (8 atoms, spin-polarised): 24 s (810 k-points) and 43 s (2,016 k-points) on 16 vCPUs (AMD EPYC).", "r²SCAN single point with band energies (8 atoms, 810 k-points, bands at 332 k-points, spin-polarised): 24 s on 16 vCPUs (AMD EPYC).", "r²SCAN single point with density of states (8 atoms, 216 k-points, 1,728-point k-mesh for the density of states, spin-polarised): 19 s on 16 vCPUs (AMD EPYC).", "r²SCAN+SOC single point with density of states (8 atoms, 216 k-points, 1,728-point k-mesh for the density of states): 45 s on 16 vCPUs (AMD EPYC).", "Together these used 1.7 vCPU-hours."]}}